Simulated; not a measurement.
{"material": "amorphous Nb₀.₉Hf₀.₁O₂.₄₅ on Ge₇Sn", "family": "amorphous insulators on silicon, germanium and other cubic channels", "design": {"channel": "Ge7Sn", "host": "Nb", "guest": "Hf", "share": 0.1, "nitrogen": 0}, "what": "one cell of amorphous Nb₀.₉Hf₀.₁O₂.₄₅", "formula": "Hf3Nb26O71", "method": "Quenched from the melt with the learned potential PET-MAD, which also gave the vibrations, and relaxed with its cell in r²SCAN (our DFT code). The gap with vibrations is from one snapshot, so its difference from the gap at rest is noisy. A gap is at Γ. It passes over one filled level for every 20 anions, and up to as many empty ones that are spread over fewer than ten atoms. Our DFT code is version 0.2.0, and VASP is version 6.6.1, in our patched build r10. PET-MAD gives forces in two ways, as the gradient of its energy and by a quicker direct prediction, which needn't agree with it. This cell was quenched with the gradient, and the glasses in the method's own check against measurements with the direct forces. The optical permittivity is from r²SCAN in VASP.", "check_against_measurements": {"summary": "This method failed its check, against internal photoemission from one group on 12 channels and photoemission from seven groups on silicon. Between channels, a change in the insulator's conduction edge over the channel's valence edge was 0.68 eV off (root mean square), where 0.5 was allowed and predicting no change gives 0.70. A change of insulator was 0.69 eV off for electrons, against 0.64, and 0.87 for holes, against 0.92. Without silica, both were about twice as far off as predicting no change. Against internal photoemission, the conduction edges of insulators other than silica lay 0.5 eV too low on silicon, on average, and 0.5 eV too high on germanium. Barriers for holes were 0.7 eV too high on average, and Al₂O₃'s and HfO₂'s on silicon 0.9 to 2.3 eV too high. Nine of the alloy channels weren't compared, SiGe among them. The channel's gap, which the barrier for electrons subtracts, is unchecked, as are the density, the permittivity and the bonds.", "properties": {}}, "caveats": ["By our own rule, a cell is partly crystallised if its cations' strongest Bragg peak is over half a perfect crystal's. Glassy ones have 0.15 to 0.4 of it, and some lie between.", "The hybrid's gaps of these glasses can miss those of real films by about 2 eV either way. Silica's is 9.9 eV against a measured 8.9 (Afanas'ev and Stesmans, 2000)."], "quench_ps": 13.8, "partly_crystallised": false, "density_g_cm3": 4.042, "optical_permittivity_zz": 4.066, "gap_ev": {"r2scan": 3.405, "hse06": 4.423, "dielectric_dependent_pbe0": 5.148, "dielectric_dependent_pbe0_with_vibrations": 4.943}, "cations": {"Hf": {"anions_around": 6.333, "median_bond_angstrom": 2.093}, "Nb": {"anions_around": 5.269, "median_bond_angstrom": 1.939}}, "largest_force_left_ev_angstrom": 0.033, "structure_from_learned_potential": {"lattice_angstrom": [[12.009, 0.0, 0.0], [0.0, 12.009, 0.0], [0.0, 0.0, 12.009]], "sites_fractional": [["O", 0.852, 0.34, 0.7487], ["O", 0.5452, 0.7232, 0.9773], ["O", 0.7103, 0.9276, 0.9246], ["Hf", 0.7832, 0.9725, 0.0752], ["Nb", 0.742, 0.4579, 0.3665], ["O", 0.7654, 0.6158, 0.413], ["O", 0.0662, 0.0404, 0.6187], ["Nb", 0.5883, 0.1957, 0.0004], ["O", 0.7389, 0.5774, 0.007], ["O", 0.3747, 0.9403, 0.6503], ["Nb", 0.1136, 0.495, 0.3997], ["O", 0.4033, 0.1317, 0.2397], ["O", 0.2576, 0.1322, 0.499], ["Nb", 0.129, 0.6436, 0.7869], ["O", 0.9731, 0.811, 0.3045], ["O", 0.4928, 0.8053, 0.544], ["O", 0.0797, 0.2914, 0.7181], ["O", 0.0937, 0.3901, 0.2965], ["O", 0.4183, 0.9049, 0.1051], ["O", 0.1768, 0.7525, 0.2094], ["Nb", 0.3324, 0.7939, 0.1853], ["Nb", 0.169, 0.4079, 0.6685], ["O", 0.101, 0.9826, 0.373], ["O", 0.8736, 0.9061, 0.7426], ["O", 0.0382, 0.1752, 0.1686], ["O", 0.4819, 0.2971, 0.8969], ["O", 0.7743, 0.8018, 0.0837], ["O", 0.6295, 0.1163, 0.3323], ["Nb", 0.4016, 0.6671, 0.9233], ["O", 0.4029, 0.7497, 0.311], ["Nb", 0.458, 0.39, 0.7859], ["O", 0.281, 0.7756, 0.4981], ["Nb", 0.7496, 0.4405, 0.681], ["O", 0.0752, 0.0179, 0.8725], ["Hf", 0.8515, 0.7349, 0.7034], ["Nb", 0.5151, 0.9684, 0.5752], ["Nb", 0.0533, 0.1057, 0.0309], ["O", 0.9881, 0.7038, 0.7992], ["O", 0.216, 0.0903, 0.0511], ["Nb", 0.6366, 0.7543, 0.4701], ["O", 0.9035, 0.4367, 0.9501], ["O", 0.4597, 0.2985, 0.6493], ["Nb", 0.5373, 0.231, 0.2895], ["Nb", 0.3781, 0.242, 0.526], ["Nb", 0.3314, 0.7877, 0.6541], ["Nb", 0.9516, 0.2657, 0.2761], ["O", 0.7623, 0.8192, 0.3818], ["O", 0.8757, 0.3915, 0.3672], ["O", 0.0371, 0.2111, 0.4182], ["O", 0.8165, 0.9706, 0.2366], ["O", 0.2345, 0.6482, 0.8993], ["O", 0.6519, 0.1507, 0.8637], ["O", 0.0703, 0.4343, 0.5321], ["O", 0.6678, 0.0934, 0.0836], ["O", 0.6937, 0.3313, 0.0071], ["O", 0.0337, 0.2401, 0.9402], ["O", 0.9326, 0.7544, 0.5481], ["Nb", 0.3768, 0.6572, 0.4539], ["Nb", 0.7004, 0.7235, 0.9733], ["O", 0.6211, 0.9862, 0.683], ["O", 0.077, 0.4771, 0.8133], ["Nb", 0.7507, 0.0077, 0.3708], ["O", 0.4753, 0.107, 0.5222], ["O", 0.7074, 0.7444, 0.6004], ["O", 0.256, 0.9428, 0.2223], ["O", 0.8435, 0.172, 0.3054], ["O", 0.7225, 0.4176, 0.5352], ["O", 0.0029, 0.6029, 0.3731], ["O", 0.4437, 0.5297, 0.8774], ["O", 0.6094, 0.446, 0.7492], ["O", 0.8407, 0.0286, 0.4822], ["O", 0.9022, 0.0598, 0.0074], ["O", 0.7435, 0.7288, 0.8269], ["O", 0.7382, 0.49, 0.211], ["O", 0.8929, 0.3477, 0.1505], ["O", 0.2681, 0.5542, 0.4016], ["O", 0.2993, 0.4021, 0.7623], ["O", 0.8307, 0.5677, 0.6849], ["Nb", 0.7884, 0.432, 0.0669], ["Nb", 0.9863, 0.0178, 0.7518], ["O", 0.6133, 0.9289, 0.448], ["O", 0.1726, 0.5727, 0.6557], ["O", 0.4508, 0.114, 0.014], ["O", 0.5431, 0.2761, 0.1457], ["Nb", 0.0987, 0.8866, 0.2399], ["O", 0.0504, 0.9473, 0.1124], ["Nb", 0.9805, 0.3523, 0.844], ["Nb", 0.8964, 0.7204, 0.4062], ["O", 0.5401, 0.631, 0.4309], ["Hf", 0.7323, 0.0237, 0.799], ["O", 0.4246, 0.2963, 0.393], ["O", 0.3556, 0.6832, 0.0775], ["O", 0.3861, 0.6337, 0.6078], ["O", 0.4046, 0.7604, 0.7989], ["Nb", 0.3525, 0.0508, 0.1202], ["O", 0.6285, 0.3504, 0.3465], ["O", 0.2627, 0.3448, 0.5551], ["O", 0.1915, 0.7816, 0.7195], ["Nb", 0.1102, 0.094, 0.4765], ["O", 0.8759, 0.1188, 0.7744]]}, "structure_after_r2scan": {"lattice_angstrom": [[11.636, -0.373, -0.512], [-0.373, 11.812, -0.104], [-0.512, -0.104, 12.251]], "sites_fractional": [["O", 0.8309, 0.351, 0.7192], ["O", 0.565, 0.7214, 0.9823], ["O", 0.7173, 0.93, 0.9577], ["Hf", 0.8044, 0.9858, 0.1073], ["Nb", 0.7389, 0.4347, 0.3659], ["O", 0.8229, 0.5717, 0.4228], ["O", 0.063, 0.018, 0.6188], ["Nb", 0.5822, 0.1935, 0.0135], ["O", 0.7687, 0.5923, 0.0156], ["O", 0.4185, 0.9685, 0.6688], ["Nb", 0.1293, 0.4731, 0.4514], ["O", 0.4196, 0.0847, 0.2478], ["O", 0.2325, 0.1164, 0.5137], ["Nb", 0.1467, 0.662, 0.7417], ["O", 0.9801, 0.7735, 0.3003], ["O", 0.4991, 0.8562, 0.5328], ["O", 0.0675, 0.2314, 0.7151], ["O", 0.0818, 0.3962, 0.3218], ["O", 0.387, 0.8714, 0.0831], ["O", 0.1334, 0.7351, 0.1479], ["Nb", 0.2974, 0.7552, 0.1578], ["Nb", 0.1371, 0.3734, 0.6782], ["O", 0.0997, 0.9573, 0.3647], ["O", 0.8818, 0.9447, 0.7538], ["O", 0.0577, 0.1987, 0.1617], ["O", 0.4702, 0.2825, 0.8958], ["O", 0.8099, 0.8127, 0.1051], ["O", 0.6471, 0.1657, 0.3453], ["Nb", 0.4151, 0.6642, 0.9158], ["O", 0.3593, 0.7135, 0.2905], ["Nb", 0.4463, 0.374, 0.785], ["O", 0.2905, 0.778, 0.4949], ["Nb", 0.7289, 0.4548, 0.6673], ["O", 0.0863, 0.0374, 0.8738], ["Hf", 0.8613, 0.7626, 0.7111], ["Nb", 0.5435, 0.0132, 0.5821], ["Nb", 0.0549, 0.1205, 0.0251], ["O", 0.0079, 0.7071, 0.7828], ["O", 0.209, 0.0748, 0.0647], ["Nb", 0.6515, 0.8014, 0.4733], ["O", 0.8732, 0.401, 0.9413], ["O", 0.4273, 0.2793, 0.6547], ["Nb", 0.5085, 0.2351, 0.2951], ["Nb", 0.3427, 0.2349, 0.5174], ["Nb", 0.3752, 0.8085, 0.6484], ["Nb", 0.9693, 0.2702, 0.2628], ["O", 0.7799, 0.7856, 0.397], ["O", 0.843, 0.3274, 0.355], ["O", 0.0453, 0.196, 0.3953], ["O", 0.7263, 0.9479, 0.2513], ["O", 0.2443, 0.6444, 0.8628], ["O", 0.6567, 0.1594, 0.8883], ["O", 0.0322, 0.3952, 0.5464], ["O", 0.6777, 0.1066, 0.0961], ["O", 0.6655, 0.349, 0.0319], ["O", 0.0544, 0.2521, 0.9461], ["O", 0.9492, 0.7637, 0.565], ["Nb", 0.3823, 0.6672, 0.451], ["Nb", 0.7267, 0.7454, 0.984], ["O", 0.6574, 0.0335, 0.6964], ["O", 0.0501, 0.4415, 0.7914], ["Nb", 0.7614, 0.0568, 0.3547], ["O", 0.4826, 0.1337, 0.5091], ["O", 0.7127, 0.7849, 0.6111], ["O", 0.2437, 0.9106, 0.2167], ["O", 0.8621, 0.1282, 0.2475], ["O", 0.6984, 0.4174, 0.5228], ["O", 0.0561, 0.6066, 0.431], ["O", 0.4467, 0.5262, 0.8668], ["O", 0.5946, 0.4382, 0.741], ["O", 0.8946, 0.0397, 0.4529], ["O", 0.8913, 0.0804, 0.9932], ["O", 0.7805, 0.7511, 0.848], ["O", 0.7463, 0.489, 0.2181], ["O", 0.9066, 0.3648, 0.1524], ["O", 0.2887, 0.5345, 0.4314], ["O", 0.2796, 0.3839, 0.7635], ["O", 0.8036, 0.5944, 0.6817], ["Nb", 0.7858, 0.4469, 0.0766], ["Nb", 0.0042, 0.0655, 0.7476], ["O", 0.6561, 0.9733, 0.4643], ["O", 0.1666, 0.5479, 0.6379], ["O", 0.4455, 0.0895, 0.0183], ["O", 0.5084, 0.2642, 0.1523], ["Nb", 0.0809, 0.8683, 0.2243], ["O", 0.9976, 0.9625, 0.1337], ["Nb", 0.9458, 0.3282, 0.8407], ["Nb", 0.9225, 0.7025, 0.4269], ["O", 0.5499, 0.6759, 0.4246], ["Hf", 0.7565, 0.0425, 0.8411], ["O", 0.378, 0.2769, 0.3765], ["O", 0.3493, 0.6522, 0.0565], ["O", 0.4299, 0.6635, 0.6066], ["O", 0.422, 0.7698, 0.7987], ["Nb", 0.3518, 0.0218, 0.1184], ["O", 0.5835, 0.3829, 0.3348], ["O", 0.2368, 0.3502, 0.5447], ["O", 0.2174, 0.7926, 0.6884], ["Nb", 0.0663, 0.0626, 0.4653], ["O", 0.8829, 0.161, 0.7958]]}, "run_times": ["r²SCAN and HSE06 on the channel's crystal in our DFT code (8 atoms): 55 s on 16 vCPUs (Intel Xeon).", "melt and quench of the insulator on the channel with PET-MAD, 10 runs (235 atoms): 581 to 1,154 s each on 16 vCPUs (AMD EPYC, Intel Xeon).", "r²SCAN relaxation of the stack in our DFT code, 10 runs (235 atoms): 431 to 1,075 s each on 16 vCPUs (AMD EPYC, Intel Xeon).", "melt, quench and vibrations of the glass with PET-MAD, on its energy's gradient, 6 runs (100 atoms): 2,597 to 3,628 s each on 4 vCPUs (AMD EPYC, Intel Xeon).", "r²SCAN relaxation of the glass in our DFT code, 6 runs (100 atoms): 145 to 1,783 s each on 16 vCPUs (AMD EPYC, Intel Xeon).", "levels of the glass in our DFT code, once with HSE06 and twice with dielectric-dependent PBE0, 6 runs (100 atoms): 257 to 800 s each on 16 vCPUs (AMD EPYC, Intel Xeon)."]}